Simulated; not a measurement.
{"material": "amorphous In₇₇Ga₁₄Zr₉ oxide", "family": "amorphous oxide semiconductors", "design": {"base": "In", "second": "Zr", "second_percent": 9, "third": "Ga", "third_percent": 14, "fourth": null, "fourth_percent": 0}, "nominal_atomic_percent": {"Ga": 5.5, "In": 30.26, "O": 60.71, "Zr": 3.54}, "method": "One cell of this glass, which learned potentials quenched from the melt and DFT then relaxed. One cell's values scatter about the glass's. Springs kept the hot anions from pairing. So fast a quench leaves more disorder than a real glass has, and the composition may really crystallise or unmix. VASP then calculated the cells in r²SCAN+rVV10 at one k-point, without spin. A cell counts as relaxed if no force is over 0.15 eV/Å. A learned potential proposes how the ions follow a strain or a field, and directions in which it slides are pinned. That can leave one cell's modulus a fifth too high. The moduli are Voigt's averages, an upper bound. Neighbours are counted within 1.32 times the cation's usual distance to its three nearest anions, and their means are over the cations. The mean bond length averages each kind of bond's median. The formation energy is from the elements' crystals and molecules, whose runs had their own cutoff and k-meshes, with no correction. The electrons' responses are plain r²SCAN's. ε∞ is from our DFT code, by perturbation theory on a 3×3×3 mesh, with the cells as VASP had relaxed them. The ions' part of κ is VASP's, with Born charges from a finite field at one k-point. The spectrum is VASP's, of independent electrons on a 3×3×3 mesh, with the empty bands raised by HSE06's shift. Tauc's line is fitted where α is 30,000 to 200,000 per cm, and no gap is given where it ends well below the cells' lowest transitions. The index is at 633 nm, from our DFT code's ε∞, with that spectrum's dispersion.", "check_against_measurements": {"summary": "Against measurements on dense films and bulk glasses of oxides and oxynitrides, this method's mean error, and its root-mean-square error in a change, were: density 1% low and 5% (45 cases); Young's modulus 18% low and 21% (29 cases); index 1% high and 3% (34 cases); dielectric constant κ 3% low and 37% (76 cases); Tauc gap 13% low and 23% (31 cases, and 1 with no value). Over amorphous materials of all sorts, they were 1% high and 2% for 50 bond lengths, and 1% high and 13% for 53 coordination numbers. No formation energy or thermal conductivity was compared. Those cases had ε∞ from VASP's finite field at one k-point, so the index and κ with our DFT code's ε∞ haven't been compared with measurements.", "properties": {"density": {"bar": "met", "least_change_taken_as_resolved": "12%"}, "Young's modulus": {"bar": "missed, with an error in a change of 21% (23% among films), against a bar of 11% and 64% for predicting no change", "least_change_taken_as_resolved": "26%"}, "refractive index": {"bar": "missed, with an error in a change of 4.1% among films, against a bar of 3.5% and 19% for predicting no change", "least_change_taken_as_resolved": "7%"}, "dielectric constant κ": {"bar": "missed, with an error in a change of 37% (45% among films), against a bar of 15% and 90% for predicting no change", "least_change_taken_as_resolved": "57%"}, "mean bond length": {"bar": "missed, with an error in a change of 2.7% among films, against a bar of 2% and 22% for predicting no change", "least_change_taken_as_resolved": "4%"}, "mean coordination number": {"bar": "missed, with an error in a change of 13% (15% among films), against a bar of 10% and 69% for predicting no change", "least_change_taken_as_resolved": "17%"}}}, "atoms_in_the_cell": {"Ga": 5, "In": 31, "O": 62, "Zr": 4}, "density_g_per_cm3": 6.487, "youngs_modulus_gpa": 104.481, "mean_coordination": 5.475, "mean_bond_length_angstrom": 2.126, "formation_energy_ev_per_atom": -2.005, "static_dielectric_constant": 17.227, "refractive_index": 2.138, "bulk_modulus_gpa": 80.686, "shear_modulus_gpa": 40.68, "electronic_dielectric_constant": 4.35, "hse06_gap_between_levels_at_gamma_ev": 2.685, "failures": [], "structure_from_the_learned_potential": {"cubic_cell_side_angstrom": 11.067, "positions_angstrom": {"Ga": [[0.025, 10.893, 7.951], [3.318, 2.039, 3.692], [3.06, 6.479, 7.302], [6.55, 2.837, 8.725], [0.074, 8.7, 0.609]], "In": [[3.689, 2.37, 6.862], [0.67, 4.626, 5.628], [6.056, 0.219, 2.833], [9.101, 6.411, 4.916], [9.408, 2.865, 10.229], [6.211, 5.025, 6.816], [0.948, 5.635, 10.27], [1.36, 3.415, 1.429], [0.94, 6.885, 2.975], [4.052, 6.378, 1.006], [6.054, 7.909, 6.715], [3.084, 9.844, 6.775], [9.201, 5.434, 7.887], [6.188, 3.359, 1.069], [6.61, 3.031, 4.214], [0.37, 0.562, 0.196], [8.558, 8.837, 9.376], [6.148, 0.092, 6.641], [3.993, 4.3, 9.648], [0.978, 2.981, 8.472], [3.9, 8.192, 3.81], [7.432, 5.985, 10.59], [4.224, 0.925, 9.746], [2.236, 8.953, 9.734], [6.667, 6.211, 3.205], [5.368, 9.026, 10.093], [8.403, 8.503, 1.732], [0.667, 10.395, 4.125], [9.467, 4.802, 2.108], [0.196, 8.356, 6.629], [3.767, 4.918, 4.174]], "O": [[0.428, 2.626, 10.534], [10.868, 11.037, 2.317], [2.353, 5.275, 8.629], [5.274, 7.438, 2.353], [0.296, 5.342, 1.223], [10.071, 9.372, 8.027], [7.079, 8.271, 10.992], [10.785, 5.531, 3.933], [4.471, 9.961, 2.909], [2.468, 5.772, 5.67], [9.563, 9.442, 0.077], [5.478, 5.259, 11.011], [10.444, 2.942, 2.305], [4.97, 3.72, 7.847], [2.937, 6.392, 2.822], [9.441, 1.079, 4.561], [3.779, 7.775, 10.569], [9.913, 3.911, 6.403], [1.08, 10.373, 6.415], [6.637, 9.452, 5.504], [2.303, 3.557, 3.333], [5.453, 2.66, 10.356], [0.731, 7.654, 10.321], [6.62, 0.918, 4.697], [1.698, 9.705, 0.788], [7.757, 6.506, 6.581], [8.111, 4.741, 3.833], [8.183, 4.036, 0.386], [8.308, 0.116, 6.677], [4.861, 6.516, 7.786], [5.474, 5.901, 5.012], [1.742, 3.075, 6.525], [7.218, 3.179, 6.22], [10.158, 9.212, 4.999], [9.394, 1.138, 0.351], [1.064, 10.768, 9.458], [4.649, 10.702, 0.231], [5.705, 1.2, 8.276], [10.658, 1.548, 7.717], [7.282, 4.693, 8.735], [6.641, 9.167, 8.382], [5.517, 4.342, 2.779], [1.774, 8.585, 4.012], [10.591, 6.449, 6.489], [10.528, 8.028, 2.16], [10.629, 4.504, 9.12], [3.812, 10.04, 8.792], [7.99, 10.412, 2.717], [2.957, 2.342, 8.944], [4.411, 2.972, 4.93], [2.183, 1.472, 0.956], [4.503, 1.56, 2.314], [7.302, 2.065, 2.346], [8.043, 7.839, 3.837], [4.065, 0.455, 6.168], [4.125, 8.333, 5.849], [8.959, 6.807, 9.446], [2.052, 8.055, 7.678], [8.308, 2.274, 8.576], [8.123, 6.377, 1.534], [2.334, 0.493, 3.623], [2.724, 4.755, 0.24]], "Zr": [[8.985, 2.055, 6.531], [9.33, 1.281, 2.415], [3.143, 10.929, 1.709], [8.404, 10.2, 4.842]]}}, "structure_relaxed_by_dft": {"cubic_cell_side_angstrom": 11.045, "positions_angstrom": {"Ga": [[0.022, 10.867, 7.939], [3.307, 2.041, 3.713], [3.048, 6.465, 7.28], [6.533, 2.817, 8.696], [0.074, 8.694, 0.62]], "In": [[3.697, 2.345, 6.858], [0.676, 4.568, 5.565], [6.055, 0.239, 2.819], [9.106, 6.462, 4.898], [9.388, 2.862, 10.2], [6.209, 5.015, 6.804], [0.931, 5.618, 10.251], [1.373, 3.413, 1.425], [0.94, 6.897, 2.969], [4.05, 6.368, 1.01], [6.024, 7.89, 6.704], [3.07, 9.838, 6.763], [9.189, 5.42, 7.852], [6.171, 3.361, 1.067], [6.599, 3.044, 4.212], [0.375, 0.57, 0.188], [8.532, 8.834, 9.345], [6.137, 0.089, 6.61], [3.989, 4.309, 9.62], [0.983, 2.996, 8.445], [3.89, 8.193, 3.814], [7.426, 5.97, 10.564], [4.193, 0.929, 9.759], [2.232, 8.927, 9.721], [6.649, 6.224, 3.198], [5.354, 9.022, 10.078], [8.378, 8.497, 1.701], [0.606, 10.42, 4.149], [9.452, 4.799, 2.112], [0.204, 8.312, 6.635], [3.762, 4.92, 4.166]], "O": [[0.436, 2.635, 10.525], [10.847, 10.982, 2.271], [2.319, 5.245, 8.597], [5.264, 7.463, 2.343], [0.295, 5.336, 1.223], [10.059, 9.334, 8.02], [7.068, 8.263, 10.961], [10.764, 5.533, 3.918], [4.461, 9.983, 2.962], [2.452, 5.749, 5.652], [9.548, 9.446, 0.056], [5.475, 5.248, 10.99], [10.434, 2.935, 2.319], [4.955, 3.723, 7.825], [2.931, 6.387, 2.818], [9.55, 0.954, 4.555], [3.777, 7.757, 10.547], [9.907, 3.861, 6.378], [1.064, 10.359, 6.395], [6.59, 9.421, 5.469], [2.272, 3.563, 3.358], [5.444, 2.646, 10.337], [0.726, 7.632, 10.309], [6.681, 0.923, 4.684], [1.72, 9.665, 0.791], [7.747, 6.511, 6.556], [8.093, 4.759, 3.848], [8.173, 4.032, 0.392], [8.302, 0.065, 6.654], [4.849, 6.489, 7.795], [5.462, 5.917, 5.011], [1.738, 3.019, 6.482], [7.215, 3.161, 6.222], [10.122, 9.099, 5.002], [9.368, 1.144, 0.36], [1.079, 10.751, 9.443], [4.657, 10.69, 0.266], [5.648, 1.196, 8.235], [10.629, 1.55, 7.728], [7.282, 4.669, 8.713], [6.614, 9.158, 8.354], [5.495, 4.366, 2.769], [1.765, 8.616, 3.977], [10.59, 6.4, 6.48], [10.476, 8.0, 2.159], [10.588, 4.487, 9.102], [3.798, 10.038, 8.783], [7.981, 10.398, 2.694], [2.947, 2.347, 8.931], [4.427, 2.985, 4.933], [2.211, 1.469, 0.933], [4.497, 1.585, 2.328], [7.303, 2.086, 2.351], [8.009, 7.871, 3.822], [4.057, 0.448, 6.099], [4.087, 8.294, 5.859], [8.935, 6.802, 9.405], [2.047, 8.042, 7.678], [8.284, 2.212, 8.566], [8.095, 6.371, 1.534], [2.285, 0.52, 3.616], [2.731, 4.745, 0.244]], "Zr": [[8.973, 2.012, 6.524], [9.317, 1.271, 2.413], [3.121, 10.902, 1.738], [8.377, 10.111, 4.806]]}}, "run_times": ["r²SCAN response to a field in our DFT code, 4 runs (99 to 102 atoms): 27 to 30 s each on one H100."]}